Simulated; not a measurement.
{"formula": "LiMo3O4(PO4)3", "space_group": "P-1", "property": "magnetic ground state among collinear orders", "method": {"name": "r²SCAN+U (U = 2.7 eV on Mo)", "program": "dft", "known_error": "On oxides and halides with a U in our tests, it told rightly whether a magnet has a net moment or is an antiferromagnet in 158 of 184, missed measured ordered moments by 0.3 μB on average, and gave an order to 10 of 11 that really have none. Its competing phases and elements may have used any of our builds. Put on one zero, their energies agreed within 0.13 meV per atom in nine of ten, but about one magnetic run in fifty ended in another state."}, "notes": ["The moments are spins alone, and a site's is that within a sphere whose radius is about 0.4 of its atom's shortest bond. That holds only a third to three quarters of a 4d or 5d ion's spin.", "A label such as Mo1 counts that element's sites, in the structure's order.", "The gap in r²SCAN+U may be too narrow, but a U on Mo or W can also open a gap in a crystal that is really a metal.", "A U can give moments to a compound with one d electron that really has none, as it does the metal SrVO₃, and VO₂, whose ions really pair."], "caution": "Some of these results are doubtful; see the notes after them.", "values": {"magnetic_order": "ferrimagnetic", "kind_of_order_is_decided_in_this_method": true, "net_moment_μB_per_formula_unit": 0.0, "site_moments_μB": {"Mo1": 0.42, "Mo2": -0.43, "O3": -0.09, "O10": 0.1}, "list_of_orders": [{"order": "spins opposed in all of the Mo2–Mo2 pairs at 4.61 Å, none at 4.72 Å, none at 4.86 Å, all of the Mo1–Mo2 pairs at 4.89 Å and all of the Mo1–Mo1 pairs at 5.25 Å", "energy_meV_per_magnetic_atom": -4.6}, {"order": "spins opposed in all of the Mo2–Mo2 pairs at 4.61 Å, none at 4.72 Å, all at 4.86 Å, all of the Mo1–Mo2 pairs at 4.89 Å and all of the Mo1–Mo1 pairs at 5.25 Å", "energy_meV_per_magnetic_atom": -4.6}, {"order": "spins opposed in none of the Mo2–Mo2 pairs at 4.61 Å, none at 4.72 Å, none at 4.86 Å, all of the Mo1–Mo2 pairs at 4.89 Å and all of the Mo1–Mo1 pairs at 5.25 Å", "energy_meV_per_magnetic_atom": -4.5}, {"order": "the ground state's order (spins opposed in none of the Mo2–Mo2 pairs at 4.61 Å, none at 4.72 Å, none at 4.86 Å, all of the Mo1–Mo2 pairs at 4.89 Å and none of the Mo1–Mo1 pairs at 5.25 Å)", "energy_meV_per_magnetic_atom": -3.9}, {"order": "parallel spins", "energy_meV_per_magnetic_atom": 0}]}, "structure": {"cell": {"a": 6.382, "b": 7.738, "c": 12.541, "alpha": 79.67, "beta": 77.46, "gamma": 81.34}, "sites": [["Li", "2i", 0.0844, 0.3423, 0.3224], ["Mo", "2i", 0.0923, 0.2597, 0.8376], ["Mo", "2i", 0.2949, 0.7899, 0.4702], ["Mo", "2i", 0.4627, 0.8068, 0.8463], ["P", "2i", 0.0587, 0.1539, 0.1112], ["P", "2i", 0.1901, 0.161, 0.5704], ["P", "2i", 0.446, 0.5131, 0.6871], ["O", "2i", 0.0264, 0.2453, 0.4956], ["O", "2i", 0.0682, 0.9558, 0.1107], ["O", "2i", 0.0968, 0.5671, 0.1721], ["O", "2i", 0.1133, 0.2145, 0.6845], ["O", "2i", 0.1245, 0.2512, 0.9945], ["O", "2i", 0.1661, 0.7676, 0.8328], ["O", "2i", 0.2141, 0.9593, 0.5851], ["O", "2i", 0.2168, 0.1881, 0.1816], ["O", "2i", 0.2676, 0.6005, 0.6245], ["O", "2i", 0.3034, 0.9574, 0.3656], ["O", "2i", 0.3525, 0.3893, 0.7909], ["O", "2i", 0.3628, 0.5845, 0.3843], ["O", "2i", 0.3748, 0.0293, 0.8437], ["O", "2i", 0.4003, 0.2356, 0.512], ["O", "2i", 0.4357, 0.7163, 0.9788], ["O", "2i", 0.449, 0.3457, 0.2727]], "relaxed_in": "r²SCAN+U (U = 2.7 eV on Mo)", "starting_structure": "a measured one from the Crystallography Open Database"}, "ground_state": {"method": "r²SCAN+U", "program": "dft", "energy_above_hull_meV_per_atom": 15}, "notes_on_the_results": {"notes": ["By their coarse meshes of k-points, the list's energies can be several meV off.", "Its opposed Mo moments are equal, as in an antiferromagnet, and it counts as ferrimagnetic only because no symmetry relates their sites. Spins are parallel out to 4.86 Å, and opposed in all of the Mo1–Mo2 pairs at 4.89 Å and in all at 5.11 Å.", "No state is clearly lower than this one, of those found from 35 collinear starts. The list's distances and energies, per magnetic atom, are from rougher runs with fewer k-points, on the structure relaxed from parallel spins. With the full k-points, and relaxed only where that promised a gain, this state lies 3.9 meV per magnetic atom below parallel spins. Relaxing this order promised next to no gain, so its structure is the one to which the parallel start relaxed. The list leaves out further states, from −4.4 up. The atoms that count as magnetic here are 2/3 of the Mo.", "The electrons with a U may settle in several states, and this is the lowest that a search found in this cell."]}}